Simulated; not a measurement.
{"formula": "Sn3GeS4", "space_group": "Pm", "property": "Mössbauer parameters", "of": {"nucleus": "119Sn"}, "method": {"name": "r²SCAN+rVV10", "program": "dft", "known_error": "In our tests its isomer shifts missed 27 measured ones by 0.12 mm/s on average, and its splittings were typically a quarter off, and too large for tin(II)."}, "notes": ["The parameters are for atoms at rest. Velocities are for the γ ray of 23.87 keV. The splitting has the sign of eQVzz, for the excited level's tabulated quadrupole moment Q of −132 mb (Stone, IAEA, INDC(NDS)-0833, 2021). A site's number counts its element's sites in the structure's order.", "The isomer shift is against CaSnO₃ or SnO₂, from the density at the nucleus by a straight line that is fitted to the measured shifts of 27 sites. How well it ranks similar crystals hasn't been tested.", "Spin–orbit coupling is left out, which can move the gradients at and beside Sn. In our tests it moved some heavy elements' by next to nothing, and Bi's in Bi₂Se₃ by over half."], "caution": "The crystal's structure or ground state is in some doubt; see the notes after the results.", "structure": {"cell": {"a": 4.446, "b": 3.87, "c": 11.003, "beta": 90.12}, "sites": [["Sn", "1a", 0, 0, 0], ["Sn", "1a", 0.2444, 0, 0.4868], ["Sn", "1b", 0.4963, 0.5, 0.7304], ["Ge", "1b", 0.7311, 0.5, 0.2333], ["S", "1a", 0.3857, 0, 0.2534], ["S", "1a", 0.8876, 0, 0.7606], ["S", "1b", 0.3904, 0.5, 0.9632], ["S", "1b", 0.8531, 0.5, 0.4478]], "relaxed_in": "r²SCAN+rVV10", "starting_structure": "a calculated one from the Open Quantum Materials Database"}, "values": {"sites": {"Sn1": {"isomer_shift_mm_per_s": 3.35, "quadrupole_splitting_mm_per_s": 1.08, "Vzz_1e21_V_per_m2": -12.6, "asymmetry": 0.46, "Vzz_axis": "at 55° to its shortest bond (to S)"}, "Sn2": {"isomer_shift_mm_per_s": 3.32, "quadrupole_splitting_mm_per_s": 1.1, "Vzz_1e21_V_per_m2": -13.1, "asymmetry": 0.26, "Vzz_axis": "at 60° to its shortest bond (to S)"}, "Sn3": {"isomer_shift_mm_per_s": 3.19, "quadrupole_splitting_mm_per_s": 1.22, "Vzz_1e21_V_per_m2": -14.5, "asymmetry": 0.28, "Vzz_axis": "at 46° to its shortest bond (to S)"}}, "mean_isomer_shift_mm_per_s": 3.29}, "ground_state": {"method": "r²SCAN+rVV10", "program": "dft", "energy_above_hull_meV_per_atom": 15, "magnetic_order": "none"}, "notes_on_the_results": {"notes": ["By Löwdin's projections, Sn1's valence shell holds 1.78 s and 1.76 p electrons, of which the p orbital along the axis of Vzz holds 0.69 electrons, and the two across it 0.53 each on average; Sn2's valence shell holds 1.77 s and 1.79 p electrons, of which the p orbital along the axis of Vzz holds 0.71 electrons, and the two across it 0.54 each on average; Sn3's valence shell holds 1.74 s and 1.82 p electrons, of which the p orbital along the axis of Vzz holds 0.73 electrons, and the two across it 0.55 each on average. These counts move charge from anions to cations, so they compare only between sites with like neighbours, and to about 0.03 electron. In our tests an imbalance of under 0.2 electron followed the gradient poorly. In a few test crystals an s electron was worth about +3.6 mm/s of shift, and a p electron −0.4.", "The remaining notes are on the crystal's structure and ground state.", "At its size, the gap in r²SCAN+rVV10 is typically 20 to 40% too narrow, by our tests, and can be under half the real one."]}, "run_times": {"this_property": ["r²SCAN+rVV10 single point with electric field gradients (8 atoms, 196 k-points): 29 s on 4 vCPUs (AMD EPYC).", "r²SCAN+rVV10 single point (8 atoms, 196 k-points): 35 s on 4 vCPUs (AMD EPYC).", "Together these used 4.3 vCPU-minutes."]}}